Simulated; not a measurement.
{"formula": "Gd", "space_group": "P6_3/mmc", "property": "relaxed structure and ground state", "method": {"name": "PBE0", "program": "dft", "in_general": "The crystal is relaxed with density functional theory in a plane-wave PAW code, using PBE0, a hybrid functional with a quarter of exact exchange, with spin. DFT starts from a learned potential's guess (PET-MAD or PET-OMat) where that lies near the starting structure, and from the starting structure too where the guess goes far. A few collinear magnetic orders are tried wherever a moment survives, and the relaxation keeps the starting symmetry unless such an order lowers it. All this is at 0 K, for perfectly ordered crystals, without zero-point energy, spin–orbit coupling, a Hubbard U or long-range dispersion forces. Here r²SCAN relaxes each crystal first and searches its magnetic orders. PBE0 then relaxes it again on a coarser k-mesh, and its energy is corrected to the usual mesh by the change that r²SCAN shows between the two. In HSE06, where we tested it, that leaves an error of about 2 meV per atom in an insulator, and up to 20 in a metal. Where both functionals give a crystal no moments and a gap of over 0.15 eV, and r²SCAN shows that the coarser mesh displaces its structure, that is corrected in the same way."}, "notes": ["PBE0 began from r²SCAN's result, and ran on a coarser k-mesh. Its energy is corrected to the usual mesh by the change that r²SCAN shows between the two, which in a metal leaves it uncertain by 5 to 20 meV per atom."], "values": {"volume_Å3_per_atom": 34.87, "density_g_per_cm3": 7.49, "formation_energy_eV_per_atom": -0.002, "band_gap_eV": 0.0, "magnetic_order": "ferromagnetic", "net_spin_moment_μB_per_formula_unit": 7.91, "largest_atomic_spin_moment_μB": 7.56}, "structure": {"cell": {"a": 3.676, "c": 5.96}, "sites": [["Gd", "2c", "1/3", "2/3", 0.25]], "relaxed_in": "PBE0", "starting_structure": "a measured one from the Crystallography Open Database", "before_relaxation": {"space_group": "P6_3/mmc", "cell": {"a": 3.636, "c": 5.783}, "sites": [["Gd", "2c", "1/3", "2/3", 0.25]]}}, "measured": ["Measured at an unlisted temperature: a = 3.636 Å and c = 5.783 Å (Spedding et al., Acta Crystallographica, 1956; COD 9010991). The relaxed volume is 5.3% larger."], "notes_on_the_results": {"notes": ["Relaxed Gd: space group P6_3/mmc, 2 atoms in the primitive cell, 34.87 Å³ per atom, 7.49 g/cm³", "Neighbours: Gd has 12 Gd (6 at 3.66 and 6 at 3.68 Å) [anticuboctahedron].", "Formation energy: −0.002 eV per atom, from ferromagnetic hcp Gd (space group P6_3/mmc).", "Magnetism: ferromagnetic, with a net moment of 7.91 μB per formula unit (μ₀M = 2.644 T). The moments within atomic spheres, whose radii are about 0.4 of each atom's shortest bond and so grow with it, are Gd 7.56 μB. r²SCAN searched the magnetic orders from seven collinear starts, and its best with opposed spins was then relaxed in PBE0 too. In PBE0 that lies 13.3 meV per Gd above parallel spins, give or take 20 on these k-meshes, which is too little to rank them. In r²SCAN itself, the best order with opposed spins lies 6.0 meV per Gd above parallel spins.", "r²SCAN had relaxed the crystal to 33.88 Å³ per atom.", "Band gap (PBE0): none, so it is a metal."]}, "run_times": {"this_calculation": ["r²SCAN single point, 10 runs (spin-polarised): from 8 s (2 atoms, 196 k-points) to 88 s (4 atoms, 504 k-points, light settings) on 4 vCPUs, summing to 4.7 min.", "r²SCAN single point, 3 runs (spin-polarised): from 14 s (4 atoms, 576 k-points, light settings) to 25 s (4 atoms, 1,800 k-points) on 16 vCPUs, summing to 59 s.", "r²SCAN relaxation (2 atoms, 1,764 k-points, spin-polarised, 4 steps): 42 s on 4 vCPUs (Intel Xeon).", "r²SCAN relaxation, 4 runs (spin-polarised): from 19 s (2 atoms, 3,888 k-points, 3 steps) to 71 s (4 atoms, 1,944 k-points, 6 steps) on 16 vCPUs (Intel Xeon), summing to 2.4 min.", "PBE0 single point, 4 runs (spin-polarised): from 3.6 min to 7.5 min (both of those: 2 atoms, 968 k-points) on 16 vCPUs, summing to 25 min.", "PBEsol+U single point, 4 runs (spin-polarised): from 3 s (2 atoms, 48 k-points) to 8 s (4 atoms, 36 k-points) on 4 vCPUs (Intel Xeon), summing to 19 s.", "PBEsol+U search for the lowest filling of the orbitals, 2 runs (spin-polarised, light settings): 3 s (2 atoms, 48 k-points) and 21 s (4 atoms, 36 k-points) on 4 vCPUs (Intel Xeon).", "PBE0 relaxation, 2 runs (spin-polarised): 6.7 min (2 atoms, 968 k-points, 3 steps) and 18 min (4 atoms, 484 k-points, 4 steps) on 16 vCPUs.", "Together these used 14 vCPU-hours."]}}